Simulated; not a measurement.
{"reaction": "CrO2Cl2 + H2O → CrO2Cl(OH) + HCl", "what": "Exchange of Cl in dichlorodioxochromium with H2O, in the gas", "ligands": {"OH": "hydroxo"}, "about": "Each species is calculated as one uncharged molecule in vacuum, in its lowest form found, whatever its form in a real solid, liquid or vapour. Molecules are chosen to fill series, and some have never been made.", "series": ["Exchange of Cl in MO2Cl2 with H2O, in the gas", "Exchange of Cl in CrO2Cl2 with a co-reactant, in the gas"], "method": {"program": "The DFT code, in Gaussian basis sets, with all electrons and scalar relativity (X2C).", "structures": "Shapes, conformers and spins were searched with the learned potential OrbMol-v2. The lowest few of each spin were then relaxed in PBE0-D3(BJ), which also gave the harmonic vibrations. That used x2c-TZVPPall on C and H, and the energies' basis on other atoms.", "energies": "Single points on those structures, each with a search for lower electronic states, in x2c-TZVPPall (quadruple zeta from K on) with added diffuse functions, and with no counterpoise correction. Open shells are unrestricted, and so is a singlet where that lowers it. Each species has the spin that is lowest in ωB97M-V, which is the main method. ωB97M(2) is a double hybrid.", "CCSD(T)": "On restricted Hartree–Fock orbitals, in x2c-TZVPPall, plus MP2's change on going to x2c-QZVPPall with added diffuse functions. Hf to Hg instead have cc-pwCVTZ-PP and cc-pwCVQZ-PP, with core potentials. The valence is correlated, with any shells just under it, and the rest is frozen. It isn't extrapolated to a complete basis.", "thermal_terms": "An ideal gas at 1 bar, of rigid rotors with PBE0-D3(BJ)'s unscaled harmonic vibrations. The entropy of modes under about 100 cm⁻¹ is damped by Grimme's formula. Only one conformer counts, so entropies and free energies of floppy molecules are rough. All the methods share these terms, and the spin–orbit shift.", "charges_and_bond_orders": "Intrinsic charges and spin populations come from the DFT code's own form of intrinsic atomic orbitals, and bond orders are Wiberg–Mayer indices in similar orbitals.", "spin_orbit_coupling": "Only degenerate radicals' first-order lowering is counted, from their PBE0 orbitals, or for a free atom from the DFT code's built-in PBE atom."}, "check_against_measurements": "This reaction counts as unchecked, as the check had too few cases like it. On 30 measured exchange enthalpies (nearly all the mean, per ligand, of replacing all of a centre's halides, methyls or hydrides with HF or water), ωB97M-V is off by a mean of 5 kJ/mol (11%), and passes the marks that were set beforehand.", "check_of_the_search": "Of 139 random reactions that were searched again, with 2.5 times the effort and other random starts, 0 of 263 species and 2 of 32 saddles came out over 4 kJ/mol lower. The largest fall in a barrier was 41 kJ/mol (13%). The reaction enthalpies moved by a mean of 0.1 kJ/mol (0.04%). That leaves out 1 whose repeat hadn't ended.", "doubts": ["Some of these results are doubtful; see the notes after them."], "products_less_reactants": {"enthalpy_at_298_K_kJ_per_mol": {"ωB97M-V": 14.7, "PBE0-D3(BJ)": 19.5, "r²SCAN-D4": 14.5, "ωB97M(2)": 28.8, "CCSD(T)": 16.8}, "agreement": "The 5 values agree on its sign. They span 14 kJ/mol, or 97% of ωB97M-V's.", "its_parts_kJ_per_mol": {"ωB97M-V electronic energy": 21.9, "spin–orbit shift": 0.0, "PBE0-D3(BJ) zero-point energy": -6.1, "heating to 298 K": -1.1}, "PBE0-D3(BJ)_entropy_at_298_K_J_per_mol_K": 3, "ωB97M-V_Gibbs_energy_at_1_bar_kJ_per_mol": {"298 K": 14, "500 K": 13, "700 K": 11}, "D3(BJ)_dispersion's_part_of_PBE0's_value_kJ_per_mol": 1.9}, "barrier": {"path": "One step, in the reactant's spin, in which one molecule of the co-reactant binds to the centre, and passes a hydrogen to the leaving ligand's donor atom. No other mechanism was searched, and one may be faster. Any complex of the two reactants isn't calculated here. Where a Lewis acid meets a base such as NH3 or H2O, the barrier from their complex can be higher by 100 kJ/mol or more.", "search": "It's the lowest found in 16 tries with the learned potential OrbMol-v2, refined in PBE0-D3(BJ). It was followed downhill to both sides in PBE0-D3(BJ) too.", "check_against_measurements": "This kind of step is unchecked, as the check had no such case. A check on 9 measured activation energies (of β-hydride elimination from alkyls of B, Al and Ga, and of the decay of SiH4, Si2H6 and GeH4) missed its marks, as only 5 gave a saddle in PBE0. With ωB97M-V added for such saddles, 9 of the same cases give one, and ωB97M-V is off by a mean of 10 kJ/mol (6.3%), and most on Si2H6, whose saddle lies under its products. Its changes between like molecules are 83% off, and too few are clear for a verdict.", "from_the_separate_reactants_to_the_saddle_without_tunnelling": {"enthalpy_at_298_K_kJ_per_mol": {"ωB97M-V": 80.0, "PBE0-D3(BJ)": 73.8, "r²SCAN-D4": 63.6, "ωB97M(2)": 72.3, "CCSD(T)": 75.7}, "agreement": "The 5 values agree on its sign. They span 16 kJ/mol, or 21% of ωB97M-V's.", "its_parts_kJ_per_mol": {"ωB97M-V electronic energy": 90.3, "spin–orbit shift": 0.0, "PBE0-D3(BJ) zero-point energy": -5.2, "heating to 298 K": -5.1}, "PBE0-D3(BJ)_entropy_at_298_K_J_per_mol_K": -142, "ωB97M-V_Gibbs_energy_at_1_bar_kJ_per_mol": {"298 K": 122, "500 K": 152, "700 K": 181}, "D3(BJ)_dispersion's_part_of_PBE0's_value_kJ_per_mol": -7.1}, "saddle_in_PBE0-D3(BJ)": {"imaginary_wavenumber_cm⁻¹": 732, "breaking": [{"bond": "O–H", "length_Å": 1.193, "order": 0.4}, {"bond": "Cr–Cl", "length_Å": 2.786, "order": 0.22}], "forming": [{"bond": "Cl–H", "length_Å": 1.534, "order": 0.48}, {"bond": "Cr–O", "length_Å": 1.883, "order": 0.54}], "moving_hydrogen's_intrinsic_charge_e": 0.31, "centre's_intrinsic_charge_e": 1.39, "atoms_Å": "Cr 0.000 0.000 0.000; O -0.293 -0.328 -1.477; O -1.285 -0.273 0.783; Cl 1.315 -0.016 2.455; Cl 0.410 2.070 -0.030; O 1.283 -1.360 0.225; H 1.489 -1.083 1.367; H 1.102 -2.252 -0.085"}}, "rates": {"method": "Transition-state theory for this one path, with no tunnelling or recrossing, for a free precursor molecule in 100 Pa of the co-reactant. It's capped where the step or its reverse would outrun the collisions of hard spheres 5 Å across. Where the two bind by over about 90 kJ/mol, most of the precursor can be held as their complex, and reacts more slowly than this. It's the forward rate alone, in the high-pressure limit, so a small molecule at a reactor's pressure can be far slower, and a surface far faster. The rates aren't checked against measurements, and an error of 10 kJ/mol changes one 8-fold at 300 °C. The methods share their entropies, whose error can be tenfold too, and isn't in the spread.", "200 °C": {"log10_of_the_rate_per_s": {"ωB97M-V": -6.3, "PBE0-D3(BJ)": -5.7, "r²SCAN-D4": -4.5, "ωB97M(2)": -5.5, "CCSD(T)": -5.9}, "spread_across_methods_in_powers_of_ten": 1.8, "in_ωB97M-V": {"set_by": "the saddle", "ΔH_kJ_per_mol": 80, "log10_of_the_prefactor_of_exp(−ΔH/RT)_per_s": 2.5}}, "300 °C": {"log10_of_the_rate_per_s": {"ωB97M-V": -4.7, "PBE0-D3(BJ)": -4.2, "r²SCAN-D4": -3.2, "ωB97M(2)": -4.0, "CCSD(T)": -4.3}, "spread_across_methods_in_powers_of_ten": 1.5, "in_ωB97M-V": {"set_by": "the saddle", "ΔH_kJ_per_mol": 81, "log10_of_the_prefactor_of_exp(−ΔH/RT)_per_s": 2.6}}, "400 °C": {"log10_of_the_rate_per_s": {"ωB97M-V": -3.6, "PBE0-D3(BJ)": -3.1, "r²SCAN-D4": -2.3, "ωB97M(2)": -3.0, "CCSD(T)": -3.3}, "spread_across_methods_in_powers_of_ten": 1.3, "in_ωB97M-V": {"set_by": "the saddle", "ΔH_kJ_per_mol": 82, "log10_of_the_prefactor_of_exp(−ΔH/RT)_per_s": 2.8}}}, "species": [{"species": "CrO2Cl2", "name": "dichlorodioxochromium", "formula": "Cl2CrO2", "spin": "singlet", "starts_relaxed": {"by the learned potential": 16, "by DFT, until clearly higher": 3}, "in_PBE0-D3(BJ)": {"bonds_to_the_centre": [{"ligand": "O", "count": 2, "distances_Å": {"Cr–O": 1.536}, "bond_order": 1.91, "relaxed_force_constant_N_per_m": 905, "ligand's_intrinsic_charge_e": -0.37}, {"ligand": "Cl", "count": 2, "distances_Å": {"Cr–Cl": 2.102}, "bond_order": 0.87, "relaxed_force_constant_N_per_m": 286, "ligand's_intrinsic_charge_e": -0.28}], "angles_degrees": {"Cl–Cr–Cl": [111], "Cl–Cr–O": [109], "O–Cr–O": [109]}, "centre's_charge_e": {"intrinsic": 1.3, "Bader": 2.01}, "dipole_moment_D": 0.69, "highest_filled_level_eV": -9.8, "orbital_gap_eV": 4.83, "zero_point_energy_kJ_per_mol": 27.3, "entropy_at_298_K_J_per_mol_K": 326, "strongest_harmonic_infrared_bands_[cm⁻¹,km/mol]": [[380, 7], [502, 15], [525, 136], [1132, 271]], "atoms_Å": "Cr 0.000 0.000 0.000; O -0.193 -1.102 -1.053; O -1.359 0.654 0.291; Cl 0.749 -0.856 1.768; Cl 1.319 1.454 -0.753"}}, {"species": "H2O", "name": "water", "formula": "H2O", "smiles": "O", "spin": "singlet"}, {"species": "CrO2Cl(OH)", "name": "chloro(hydroxo)dioxochromium", "formula": "HClCrO3", "spin": "singlet", "starts_relaxed": {"by the learned potential": 24, "by DFT, until clearly higher": 3}, "in_PBE0-D3(BJ)": {"bonds_to_the_centre": [{"ligand": "O", "count": 2, "distances_Å": {"Cr–O": 1.541}, "bond_order": 1.88, "relaxed_force_constant_N_per_m": 898, "ligand's_intrinsic_charge_e": -0.42}, {"ligand": "Cl", "count": 1, "distances_Å": {"Cr–Cl": 2.118}, "bond_order": 0.83, "relaxed_force_constant_N_per_m": 274, "ligand's_intrinsic_charge_e": -0.32}, {"ligand": "OH", "count": 1, "distances_Å": {"Cr–O": 1.73}, "bond_order": 0.92, "relaxed_force_constant_N_per_m": 450, "ligand's_intrinsic_charge_e": -0.28}], "angles_degrees": {"Cl–Cr–O": [108, 109, 110], "O–Cr–O": [109, 110]}, "centre's_charge_e": {"intrinsic": 1.42, "Bader": 2.11}, "dipole_moment_D": 2.22, "highest_filled_level_eV": -9.52, "orbital_gap_eV": 5.19, "zero_point_energy_kJ_per_mol": 59.9, "entropy_at_298_K_J_per_mol_K": 331, "strongest_harmonic_infrared_bands_[cm⁻¹,km/mol]": [[507, 94], [772, 180], [1129, 111], [1140, 192], [3849, 212]], "atoms_Å": "Cr 0.000 0.000 0.000; O -1.127 -0.854 -0.613; O 1.069 -0.911 0.632; Cl -0.841 1.232 1.503; O 0.747 0.977 -1.217; H 0.199 1.182 -1.982"}}, {"species": "HCl", "name": "hydrogen chloride", "formula": "HCl", "smiles": "Cl", "spin": "singlet"}], "notes_on_the_results": {"doubts": ["The DFT code warned of CrO2Cl2 in CCSD(T) (failed full ci check), so that method's value is less sure."]}, "run_times": ["search over shapes, conformers and spins, with the learned potential OrbMol-v2, 4 runs (2 to 6 atoms): 9 to 28 s each on 4 vCPUs (AMD EPYC).", "PBE0-D3(BJ) relaxations and vibrations, in the DFT code, 4 runs (2 to 6 atoms): 4 to 290 s each on 4 vCPUs (AMD EPYC).", "single points in four functionals, with PBE0's charges and bond orders, in the DFT code, 5 runs (2 to 8 atoms): 8 to 130 s each on 4 vCPUs (AMD EPYC).", "CCSD(T) in a triple-zeta basis, and MP2 in a quadruple-zeta one, in the DFT code, 2 runs (5 to 6 atoms): 82 to 102 s each on 8 vCPUs (AMD EPYC).", "CCSD(T) in a triple-zeta basis, and MP2 in a quadruple-zeta one, in the DFT code, 2 runs (2 to 3 atoms): 3 s each on 4 vCPUs (AMD EPYC).", "search for the saddle point, with the learned potential OrbMol-v2 (8 atoms): 80 s on 4 vCPUs (AMD EPYC).", "PBE0-D3(BJ) saddle search and vibrations, in the DFT code (8 atoms): 650 s on 4 vCPUs (AMD EPYC).", "CCSD(T) in a triple-zeta basis, and MP2 in a quadruple-zeta one, in the DFT code (8 atoms): 112 s on 16 vCPUs (AMD EPYC)."]}